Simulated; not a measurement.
{"material": "amorphous SiO₂/largely crystalline HfO₂ with an oxide layer of U, at 3.6×10¹⁴ cations/cm²", "family": "thinner and thicker dipole layers between amorphous silica and largely crystalline hafnia", "design": {"dopant": "U", "codopant": null, "share": 50, "cations": 4}, "added_cations_1e14_per_cm2": {"U": 3.63}, "method": "Learned potentials made this structure. NEP89 quenched the two films, and PET-MAD relaxed them, and then, with every mass set to 25 u, melted the middle of the stack at 5000 K, held it at 3200 K for 4.5 ps, cooled it to 1400 K in 9 ps and then to 100 K, and relaxed it. r²SCAN at 500 eV (PAW, Γ point, dipole correction) then relaxed it for up to 12 steps, towards 0.12 eV/Å. Atoms tagged 0 stayed where the potentials put them, and those tagged 2 moved as one body. The undoped stacks' and crystalline oxides' values were calculated beforehand in the DFT code, with the same PAW files. A threshold shift is the vacuum step of a blank, which is the same stack with a layer of HfO₂, less this stack's. The blank's layer has as many cations as this one. What HSE06 adds to the blank is taken from a blank with eight. No cell was tested for whether bonds still join the silica to the hafnia.", "check_against_measurements": "At this dose the method failed its check. With La, Al and Y, mean shifts from the blank were 0.165 V off, where predicting no shift gives 0.166, though the three came out in the measured order. From the stack with no layer, which wasn't the check's zero, they were 0.05 V off. The measured values were interpolated or scaled from other doses, and the other elements and quantities are unchecked at this one. No measured shift was compared for U.", "limits": "There is no silicon channel, gate metal or fixed charge, and the layer was put at the interface by hand. The potentials have no explicit long-range electrostatics. PET-MAD's energies favour large dipoles more than r²SCAN's do, so it probably exaggerates differences between layers. The slab's free faces can set its gap. The melt's height is fixed by an assumed volume for each oxide, which the added thickness mostly repeats.", "note": "This is one small glass. Its step scatters from glass to glass by 0.6 to 1.2 V, depending on the layer, so only the mean of many is a prediction. A state's shares are as the DFT code divides it among the atoms, and another division would give other shares.", "zero_of_the_shifts": "The blank only adds HfO₂ to HfO₂, which should shift nothing, yet its vacuum step lies 0.21 ± 0.05 V from that of the stack with no layer, for an unknown cause. So the zero of these shifts is unsure by about that much, and those from the blank were mostly more negative than the measured ones.", "threshold_shift_of_all_cells_V": {"mean": -0.295, "standard_error": 0.068, "cells": 122, "mean_from_the_stack_with_no_layer": -0.094}, "r2SCAN": {"vacuum_step_hafnia_less_silica_eV": -1.428, "slab_gap_eV": 1.726, "highest_filled_state_shares": {"O": 0.95, "Si": 0.0, "Hf": 0.05, "U": 0.01}, "lowest_empty_state_shares": {"O": 0.12, "Si": 0.0, "Hf": 0.01, "U": 0.88}, "threshold_shift_V": -0.454, "largest_force_left_eV_per_angstrom": 0.106, "dopants": {"U": {"effective_coordination_number": 5.11, "oxygen_bond_angstrom": 2.044, "share_of_its_oxygens_on_Si": 0.05, "share_of_its_oxygens_on_Hf": 0.86}}, "Si_O_Si_bridges": 43, "oxygens_on_one_Si": 10, "O_O_bonds": 0}, "structure_from_the_learned_potentials": {"cell_angstrom": [10.5, 10.5, 28.0], "elements": "O O Si O O O O Si O O O Si O O O Si O Si Si O O O O O O O Si O Si Si O O O Si O O Si O Si O Si O O O O Si O O Si O Si O O O O Si O O Si O O Si Si O O Si Si O Si Si O O O Hf O Hf O Hf Hf Hf Hf Hf O O O O O Hf O O O O O O O Hf O Hf O Hf O Hf O O Hf O Hf O Hf O O O Hf O O O O Hf O O O O O Hf O Hf Hf O O O Hf O Hf O O O O Hf O Hf O O O O O O O O U U O O O O O O U O U O", "tags": "0111011001111001111101001101100101010000011001100000110001111011000011011112221212222212111212112221222111221211112221221212112112111111222221211111111111111111", "positions_angstrom": [[8.967, 6.445, 8.13], [8.332, 10.364, 10.418], [2.493, 4.478, 11.912], [5.106, 6.641, 9.774], [9.405, 0.626, 8.016], [9.423, 5.074, 12.897], [9.312, 4.842, 10.265], [9.169, 3.607, 6.261], [5.308, 5.463, 5.302], [2.26, 9.946, 14.556], [7.525, 1.573, 13.456], [6.347, 8.039, 13.461], [3.754, 7.982, 11.536], [7.286, 8.563, 7.894], [1.901, 3.538, 7.543], [0.098, 1.185, 11.758], [5.901, 9.696, 10.508], [2.078, 4.374, 8.944], [9.603, 10.325, 9.393], [2.709, 9.38, 9.495], [4.008, 9.13, 7.383], [3.685, 4.64, 8.96], [6.119, 5.39, 7.735], [0.86, 5.498, 8.803], [3.722, 0.131, 11.421], [7.374, 8.959, 12.582], [3.455, 10.267, 8.378], [7.554, 3.61, 11.712], [2.875, 9.258, 11.095], [6.698, 5.622, 6.183], [3.082, 10.198, 5.221], [0.23, 0.601, 10.242], [2.336, 0.606, 7.554], [7.354, 9.203, 10.978], [7.866, 4.524, 5.836], [1.463, 8.984, 11.784], [9.377, 0.523, 6.389], [7.292, 7.122, 5.827], [1.704, 3.716, 5.94], [3.676, 7.601, 5.087], [1.979, 0.696, 5.959], [0.226, 7.263, 14.067], [5.577, 1.961, 18.128], [3.804, 6.419, 7.267], [4.608, 0.813, 8.901], [0.261, 5.655, 13.673], [5.778, 1.76, 11.321], [8.884, 2.026, 5.937], [8.414, 7.812, 8.804], [9.402, 3.874, 7.846], [4.685, 5.792, 8.458], [0.396, 0.261, 5.812], [1.925, 3.83, 10.488], [2.811, 3.397, 13.04], [2.661, 4.949, 5.377], [9.754, 5.168, 8.751], [0.123, 4.007, 5.579], [9.962, 2.674, 11.753], [6.623, 2.539, 12.516], [3.85, 5.312, 11.621], [7.763, 7.775, 10.289], [7.172, 8.71, 6.26], [9.096, 4.056, 11.665], [1.412, 5.512, 12.53], [8.358, 9.813, 5.891], [4.127, 9.036, 5.766], [3.829, 6.07, 5.684], [2.122, 2.226, 5.384], [4.64, 6.673, 11.341], [5.027, 0.568, 10.541], [5.762, 9.239, 5.594], [9.752, 8.763, 8.954], [0.461, 4.779, 15.02], [5.388, 0.055, 18.597], [2.027, 4.294, 17.47], [3.722, 9.481, 21.378], [0.22, 5.6, 22.858], [1.969, 1.644, 22.482], [3.707, 2.889, 17.486], [7.217, 4.237, 21.388], [7.312, 2.942, 17.409], [1.97, 6.896, 22.486], [8.96, 5.647, 20.907], [7.222, 8.044, 22.913], [8.958, 0.396, 20.895], [0.22, 8.042, 22.909], [3.919, 4.363, 19.188], [0.219, 4.234, 21.384], [0.088, 2.023, 14.858], [8.833, 9.139, 17.353], [0.171, 9.806, 19.284], [5.472, 8.366, 21.097], [0.25, 1.441, 17.798], [1.969, 5.646, 20.903], [0.061, 7.002, 18.798], [2.455, 1.792, 14.057], [7.217, 2.792, 22.911], [7.219, 9.483, 21.378], [8.966, 3.12, 21.094], [9.049, 5.538, 18.691], [8.969, 8.366, 21.094], [0.218, 9.482, 21.38], [7.214, 0.35, 22.853], [0.221, 4.573, 19.327], [0.681, 9.193, 13.571], [8.9, 6.65, 16.848], [8.965, 1.646, 22.481], [5.468, 3.12, 21.097], [4.137, 10.002, 15.356], [5.471, 5.648, 20.905], [8.114, 1.312, 16.459], [2.765, 1.975, 19.023], [8.986, 0.901, 14.661], [1.587, 9.376, 17.126], [3.721, 0.347, 22.851], [1.971, 3.117, 21.092], [0.22, 2.79, 22.904], [8.967, 0.402, 18.647], [5.467, 0.397, 20.893], [3.72, 8.041, 22.909], [3.685, 9.701, 19.286], [1.97, 8.367, 21.094], [3.679, 6.849, 18.713], [5.471, 6.896, 22.491], [7.101, 7.362, 14.74], [7.13, 7.924, 16.779], [5.467, 1.642, 22.481], [5.746, 9.431, 16.844], [8.081, 2.072, 18.958], [0.211, 0.349, 22.851], [0.469, 3.353, 16.402], [9.818, 0.129, 12.783], [1.815, 5.826, 18.711], [7.061, 7.079, 18.679], [9.868, 9.598, 15.126], [2.376, 2.475, 15.974], [7.216, 5.6, 22.869], [8.968, 6.897, 22.49], [3.716, 2.789, 22.911], [3.72, 4.233, 21.385], [1.967, 0.394, 20.898], [7.385, 4.226, 15.413], [3.719, 5.599, 22.86], [1.485, 6.838, 16.798], [7.132, 4.545, 19.029], [5.674, 3.49, 13.434], [5.128, 8.891, 14.056], [1.524, 1.139, 12.452], [5.373, 5.832, 18.663], [10.487, 8.031, 16.855], [4.307, 1.162, 14.455], [4.182, 5.674, 14.568], [5.288, 4.046, 16.871], [5.85, 6.805, 12.463], [7.196, 9.894, 19.214], [3.725, 0.592, 17.13], [5.812, 5.03, 14.861], [9.193, 3.99, 17.328], [1.923, 0.312, 18.488], [5.652, 6.527, 16.693]]}, "structure_after_r2SCAN": {"cell_angstrom": [10.5, 10.5, 28.0], "elements": "O O Si O O O O Si O O O Si O O O Si O Si Si O O O O O O O Si O Si Si O O O Si O O Si O Si O Si O O O O Si O O Si O Si O O O O Si O O Si O O Si Si O O Si Si O Si Si O O O Hf O Hf O Hf Hf Hf Hf Hf O O O O O Hf O O O O O O O Hf O Hf O Hf O Hf O O Hf O Hf O Hf O O O Hf O O O O Hf O O O O O Hf O Hf Hf O O O Hf O Hf O O O O Hf O Hf O O O O O O O O U U O O O O O O U O U O", "tags": "0111011001111001111101001101100101010000011001100000110001111011000011011112221212222212111212112221222111221211112221221212112112111111222221211111111111111111", "positions_angstrom": [[8.967, 6.445, 8.13], [8.197, 10.371, 10.338], [2.377, 4.474, 11.828], [5.056, 6.672, 9.764], [9.405, 0.626, 8.016], [9.237, 5.206, 12.813], [9.251, 4.844, 10.24], [9.169, 3.607, 6.261], [5.308, 5.463, 5.302], [2.247, 9.926, 14.385], [7.21, 1.536, 13.348], [6.264, 7.993, 13.399], [3.688, 8.013, 11.543], [7.286, 8.563, 7.894], [1.901, 3.538, 7.543], [-0.13, 1.222, 11.796], [5.784, 9.69, 10.599], [2.073, 4.376, 8.917], [9.536, 10.342, 9.399], [2.698, 9.39, 9.488], [4.008, 9.13, 7.383], [3.68, 4.639, 8.957], [6.119, 5.39, 7.735], [0.86, 5.498, 8.803], [3.585, 0.18, 11.451], [7.326, 8.912, 12.565], [3.455, 10.267, 8.378], [7.428, 3.638, 11.682], [2.779, 9.256, 11.085], [6.698, 5.622, 6.183], [3.082, 10.198, 5.221], [0.105, 0.665, 10.287], [2.336, 0.606, 7.554], [7.273, 9.193, 10.953], [7.866, 4.524, 5.836], [1.338, 8.942, 11.691], [9.377, 0.523, 6.389], [7.292, 7.122, 5.827], [1.704, 3.716, 5.94], [3.676, 7.601, 5.087], [1.979, 0.696, 5.959], [0.141, 7.301, 14.003], [5.2, 1.864, 17.926], [3.804, 6.419, 7.267], [4.608, 0.813, 8.901], [0.104, 5.7, 13.582], [5.617, 1.836, 11.214], [8.884, 2.026, 5.937], [8.414, 7.812, 8.804], [9.402, 3.874, 7.846], [4.685, 5.792, 8.458], [0.396, 0.261, 5.812], [1.857, 3.787, 10.424], [2.737, 3.307, 12.843], [2.661, 4.949, 5.377], [9.754, 5.168, 8.751], [0.123, 4.007, 5.579], [9.859, 2.747, 11.802], [6.431, 2.587, 12.418], [3.695, 5.363, 11.56], [7.708, 7.775, 10.27], [7.172, 8.71, 6.26], [8.964, 4.111, 11.644], [1.266, 5.445, 12.478], [8.358, 9.813, 5.891], [4.127, 9.036, 5.766], [3.829, 6.07, 5.684], [2.122, 2.226, 5.384], [4.54, 6.688, 11.308], [4.925, 0.57, 10.538], [5.762, 9.239, 5.594], [9.737, 8.773, 9.004], [0.208, 4.785, 14.909], [5.048, -0.033, 18.467], [1.719, 4.095, 17.219], [3.376, 9.304, 21.154], [-0.125, 5.422, 22.634], [1.623, 1.467, 22.258], [3.338, 2.719, 17.197], [6.872, 4.06, 21.164], [6.969, 2.765, 17.216], [1.625, 6.719, 22.262], [8.614, 5.47, 20.683], [6.876, 7.867, 22.689], [8.612, 0.219, 20.671], [-0.126, 7.865, 22.685], [3.503, 4.218, 18.979], [-0.126, 4.056, 21.16], [-0.632, 2.064, 14.771], [8.569, 8.989, 17.13], [-0.165, 9.643, 19.05], [5.127, 8.189, 20.874], [-0.085, 1.254, 17.574], [1.623, 5.469, 20.679], [-0.209, 6.824, 18.554], [2.651, 1.664, 13.82], [6.872, 2.614, 22.687], [6.874, 9.306, 21.154], [8.621, 2.943, 20.871], [8.737, 5.395, 18.48], [8.623, 8.189, 20.87], [-0.127, 9.304, 21.156], [6.869, 0.172, 22.629], [-0.092, 4.393, 19.096], [0.57, 9.328, 13.463], [8.634, 6.51, 16.648], [8.62, 1.469, 22.257], [5.122, 2.943, 20.873], [4.044, 9.869, 15.281], [5.126, 5.471, 20.681], [7.679, 1.033, 16.37], [2.306, 1.885, 18.734], [8.569, 0.714, 14.545], [1.309, 9.169, 16.89], [3.376, 0.17, 22.627], [1.626, 2.94, 20.868], [-0.126, 2.613, 22.68], [8.616, 0.246, 18.394], [5.121, 0.22, 20.669], [3.375, 7.864, 22.685], [3.344, 9.551, 19.073], [1.624, 8.19, 20.87], [3.417, 6.683, 18.521], [5.126, 6.718, 22.267], [6.935, 7.33, 14.72], [6.888, 7.848, 16.77], [5.122, 1.465, 22.257], [5.433, 9.301, 16.764], [7.708, 1.903, 18.772], [-0.134, 0.172, 22.627], [0.097, 3.266, 16.153], [9.523, 0.108, 12.682], [1.539, 5.595, 18.506], [6.827, 6.849, 18.553], [9.743, 9.544, 15.018], [2.05, 2.337, 15.581], [6.871, 5.423, 22.645], [8.623, 6.72, 22.266], [3.371, 2.612, 22.687], [3.374, 4.056, 21.161], [1.621, 0.217, 20.674], [7.06, 4.163, 15.301], [3.374, 5.422, 22.636], [1.286, 6.652, 16.625], [6.774, 4.348, 18.816], [5.419, 3.52, 13.278], [5.031, 8.863, 13.917], [1.223, 0.986, 12.629], [5.052, 5.62, 18.448], [10.264, 7.822, 16.582], [4.416, 1.092, 14.544], [3.908, 5.669, 14.412], [4.904, 3.981, 16.678], [5.757, 6.745, 12.433], [6.856, 9.686, 18.978], [3.355, 0.488, 16.981], [5.537, 5.039, 14.73], [8.85, 3.832, 17.135], [1.559, 0.149, 18.304], [5.341, 6.469, 16.571]]}, "run_times": ["melt and quench of 2 cells with the learned potential PET-MAD, 64 runs (160 atoms): 1,976 to 4,891 s each on 4 vCPUs (AMD EPYC, Intel Xeon).", "r²SCAN relaxation, 128 runs (160 atoms): 357 to 4,882 s each on 16 vCPUs (AMD EPYC, Intel Xeon).", "HSE06 single point, 4 runs (160 atoms): 571 to 777 s each on 16 vCPUs (AMD EPYC)."]}